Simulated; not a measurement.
{"formula": "Bi14Mo5O36", "space_group": "C2", "property": "point defect", "of": {"defect": "V on Mo's site", "site": ["Mo", "4c", 0.1611, 0.5157, 0.9007]}, "method": {"name": "DD-RSH-CAM supercell at one k-point, with the atoms held where r²SCAN left them after a search in PBEsol, and corrected for its size", "program": "VASP 6.6.1, with our DFT code for the band gap and the permittivities, and pydefect 0.10.1 for the correction", "known_error": "Only four levels of V to Ni in semiconductors were checked, which were 0.5 eV from measured ones on average and up to 1.2."}, "notes": ["Where V has a partly filled d or f shell, its levels are less sure, since its structures and spins are r²SCAN's, and a hybrid too can misplace such a shell."], "caution": "Some of these results are doubtful; see the notes after them.", "structure": {"cell": {"a": 34.482, "b": 5.665, "c": 8.664, "beta": 99.48}, "sites": [["Bi", "4c", 0.0263, 0, 0.327], ["Bi", "4c", 0.0518, 0.5, 0.6067], ["Bi", "4c", 0.1049, 0.4772, 0.2676], ["Bi", "4c", 0.1301, 0.9735, 0.557], ["Bi", "4c", 0.1805, 0.0077, 0.2252], ["Bi", "4c", 0.2101, 0.5616, 0.5322], ["Bi", "4c", 0.2414, 0.0032, 0.8111], ["Mo", "2a", 0, 0.4906, 0], ["Mo", "4c", 0.0813, 0.9862, 0.94], ["Mo", "4c", 0.1611, 0.5157, 0.9007], ["O", "2b", 0, 0.2136, 0.5], ["O", "2b", 0, 0.7106, 0.5], ["O", "4c", 0.0137, 0.3199, 0.8451], ["O", "4c", 0.0393, 0.6707, 0.0896], ["O", "4c", 0.0451, 0.8552, 0.7942], ["O", "4c", 0.0683, 0.1389, 0.1049], ["O", "4c", 0.0733, 0.2666, 0.4287], ["O", "4c", 0.0764, 0.7555, 0.4466], ["O", "4c", 0.1052, 0.1895, 0.8351], ["O", "4c", 0.1181, 0.7768, 0.0165], ["O", "4c", 0.1282, 0.6139, 0.7291], ["O", "4c", 0.1497, 0.2128, 0.3777], ["O", "4c", 0.1525, 0.7272, 0.3924], ["O", "4c", 0.1559, 0.3711, 0.0839], ["O", "4c", 0.1918, 0.3157, 0.819], ["O", "4c", 0.195, 0.7467, 0.9577], ["O", "4c", 0.198, 0.9095, 0.6251], ["O", "4c", 0.2317, 0.7313, 0.3422], ["O", "4c", 0.2329, 0.2142, 0.3064]], "relaxed_in": "r²SCAN", "starting_structure": "a calculated one from the Materials Project"}, "values": {"host_band_gap_eV": 4.31, "stable_charges": null, "transition_levels": [{"charges": "+3/+1", "above_valence_band_eV": null, "below_conduction_band_eV": null}, {"charges": "+1/-1", "above_valence_band_eV": null, "below_conduction_band_eV": null}]}, "ground_state": {"method": "r²SCAN", "program": "our DFT code", "energy_above_hull_meV_per_atom": 1, "magnetic_order": "none"}, "notes_on_the_results": {"notes": ["Charges from +3 to −1 were calculated, in a supercell of 110 atoms whose images lie 10.4 Å apart. There, at one mean-value k-point, away from Γ, VASP relaxed 23 defect structures with PBEsol, and then, with r²SCAN, the best at each charge that the defect held. A relaxation stops, often at its first step in the second functional, once it is predicted to gain under 4 meV more in the first or 8 meV in the second, and that gain is counted. One that runs out of steps may have up to 50 meV left. The size correction (after Kumagai and Oba) uses a static permittivity of 28 to 43 by axis. Of three sites it is on the one that is lowest at a charge of −1, by 0.20 and 0.23 eV in PBEsol. Its other charges were started only there, and on another site its levels may differ.", "VASP then ran DD-RSH-CAM on four of the defect's structures and on the perfect cell, with the atoms held. Those are the states that were stable in r²SCAN or might become so, and the hybrid hasn't tested any other charge. The valence-band top is the perfect cell's highest level, moved by r²SCAN's step from its k-point to the true top, and the gap of 4.3 eV is DD-RSH-CAM's by our DFT code. These values leave out spin–orbit coupling, which narrows the ground state's gap by 0.10 eV. DD-RSH-CAM's share of exact exchange falls from 100% at short range to 19% at long range, which is the inverse of the crystal's electronic permittivity, and is half way between at 0.4 Å. Where a band edge is made of d levels whose shell isn't full, DD-RSH-CAM's gap can be far too wide: by 1 to 3 eV in the monoxides from MnO to NiO (Liu et al., 2020, J. Phys.: Condens. Matter 32, 015502). In our tests it is 0.7 eV too wide in TiO₂, whose shell is empty, and in LiCoO₂, whose cobalt has no moment, it is 6.5 eV where HSE06 gives 4.2.", "As the Fermi level rises through the gap, the defect's charge seems to go from +3 to +1, then −1. (+3/+1) isn't settled, and came out 1.11 eV above the valence-band top and 3.20 eV below the conduction-band bottom. It takes more than one electron at once (negative U), and there the charge +2 lies 0.44 eV higher. (+1/−1) isn't settled: at a charge of 0, the search for a trapped hole found only one that has at most a quarter of its orbital on any one atom, and whose depth this method can't give. Such a carrier can still be a small polaron that one atom shares with its neighbours. By r²SCAN or r²SCAN+rVV10, with the self-interaction taken out, most that we examined had over two thirds of their orbital on seven atoms. Whatever that state's energy, the charges +1 and −1 cross 1.60 eV above the valence-band top and 2.72 eV below the conduction-band bottom, so the acceptor level is at least that deep. The charge of +1 may not be stable at all, since the state at a charge of 0 may lie lower.", "Counting from the valence-band top, the study from r²SCAN's energies, in HSE06's gap of 3.6 eV, has (+3/+1) at 0.82 eV; (+1/−1) unsettled at 0.83 eV. That puts (+3/+1) 2.82 eV below HSE06's conduction-band bottom.", "At a charge of −1, it has 4 O at 1.74 Å, where Mo had 4 O at 1.77 to 1.82 Å, and lies 0.3 Å off the site. At a charge of +1, it has 5 O at 1.67 to 1.94 Å, where Mo had 4 O at 1.77 to 1.82 Å, and lies 0.4 Å off the site, and one O atom has moved 1.2 Å off its site. At a charge of +3, it has 5 O at 1.67 to 1.95 Å, where Mo had 4 O at 1.77 to 1.82 Å, and lies 0.4 Å off the site, and one O atom has moved 1.2 Å off its site.", "At a charge of +3, DD-RSH-CAM leaves a force of 1.1 eV/Å, net of any in the perfect cell, on an atom, so that state might gain up to some tenths of an eV by relaxing.", "This V has no valence electron left to give once the defect's charge is −1, so at +1 and +3 the further holes are on the host's atoms, some of which may have formed a new bond. Only the nearest neighbours are listed, so longer bonds may be left out.", "The remaining notes are on the crystal's structure and ground state.", "Without spin–orbit coupling, a wide gap in r²SCAN of an oxide of Bi is typically within about 10% of the measured edge of absorption."]}, "run_times": {"this_property": ["Our DFT code, r²SCAN DFPT permittivity and Born charges with their ground state (55 atoms, 25 k-points, further k-points of its own for the field's response): 1.9 min on 16 vCPUs (AMD EPYC).", "Our DFT code, RPA@r²SCAN dielectric matrix at one q-point with its ground state (55 atoms, 3 k-points, 3,482 empty bands, 100 eV screening cutoff): 12 min on 16 vCPUs (AMD EPYC).", "Our DFT code, DD-RSH-CAM single point (55 atoms, 15 k-points): 9.0 min on 32 vCPUs (AMD EPYC).", "Our DFT code, DD-RSH-CAM's screened stand-in single point with band energies (55 atoms, 15 k-points, bands at 6 k-points): 14 min on 32 vCPUs (AMD EPYC).", "Our DFT code, r²SCAN single point (55 atoms, 60 k-points): 52 s on 16 vCPUs (AMD EPYC).", "Our DFT code, HSE06 single point with band energies (55 atoms, 15 k-points, bands at 6 k-points): 11 min on 32 vCPUs (AMD EPYC).", "Our DFT code, r²SCAN single point with band energies (55 atoms, 25 k-points, bands at 4 k-points): 28 s on 16 vCPUs (AMD EPYC).", "Our DFT code, r²SCAN DFPT Γ-point phonons, permittivity and Born charges with their ground state (55 atoms, 25 k-points, further k-points of its own for the field's response): 16 min on 16 vCPUs (AMD EPYC).", "pydefect, finite-size charge corrections, 36 runs: 2 to 5 s each on 4 vCPUs, summing to 1.9 min.", "Its runs, timed or not, include those on the perfect crystal, and the semilocal search for the defect's structures."]}}